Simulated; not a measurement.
{"formula": "BaAu2Te2S6", "space_group": "P-1", "property": "Bader charges", "method": {"name": "r²SCAN+rVV10, with Bader's analysis of the density", "program": "our DFT code", "known_error": "In our tests on over 100 crystals, our DFT code's and VASP's mean charges of an element differed by 0.01 e in the median, and by about 0.3 e at most, in perchlorates, where our DFT code's match a calculation with all the electrons."}, "notes": ["Sites are numbered by element in the order of the structure's list, and are given only where an element's atoms differ by 0.05 e or more.", "A Bader charge is not an oxidation state: in a salt it's usually smaller, and in an alloy it also counts how the atoms share the space.", "Our own script averages the atoms' charges, and gives any maximum of the density on a bond between two like atoms of a non-metal or metalloid to those atoms.", "The values leave out spin–orbit coupling.", "The remaining notes are on the crystal's structure and ground state.", "The gap in r²SCAN+rVV10 is typically 20 to 30% too narrow, by our tests.", "With spin–orbit coupling a gap in r²SCAN+rVV10 is usually too narrow, so it needn't be nearer the real one than the gap without."], "values": {"mean_charges_e": {"Ba": 1.53, "Au": 0.15, "Te": 1.22, "S": -0.71}, "charges_of_unlike_sites_e": {"S1": -0.7, "S2": -0.68, "S3": -0.76}, "mean_basin_volumes_Å3": {"Ba": 28.2, "Au": 32.5, "Te": 23.2, "S": 30.0}}, "structure": {"cell": {"a": 7.32, "b": 7.456, "c": 8.05, "alpha": 118.72, "beta": 86.32, "gamma": 117.21}, "sites": [["Ba", "1a", 0, 0, 0], ["Au", "2i", 0.2185, 0.8726, 0.5174], ["Te", "2i", 0.3414, 0.668, 0.0339], ["S", "2i", 0.0911, 0.7912, 0.2236], ["S", "2i", 0.3607, 0.9295, 0.793], ["S", "2i", 0.3901, 0.5145, 0.2116]], "relaxed_in": "r²SCAN+rVV10", "starting_structure": "a calculated one from the Alexandria database"}, "ground_state": {"method": "r²SCAN+rVV10", "program": "our DFT code", "energy_above_hull_meV_per_atom": 141, "magnetic_order": "none"}, "notes_on_the_results": {"notes": ["The basins leave out 5% of the cell, where the density is under 0.001 electrons per bohr³."]}, "run_times": {"this_property": ["Our DFT code, r²SCAN+rVV10 single point with Bader charges (11 atoms, 5×5×5 k-mesh): 19 s on 16 vCPUs (AMD EPYC)."]}}